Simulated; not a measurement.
{"formula": "Tl2PbMgBr6", "space_group": "P2_1/c", "property": "orbital make-up of the electronic states", "method": {"name": "r²SCAN+rVV10, with Löwdin's projections of the states", "program": "our DFT code", "known_error": "In our tests on 61 crystals, our DFT code and VASP agreed within 0.05 eV on a centre and 1 point on a share nine times in ten, but another choice of orbitals often changes a share by 10 to 60% of itself, and typically moves a centre by 0.1 eV, or by 0.3 for an early metal's d and 0.7 for a metal's p."}, "notes": ["Our DFT code projects the states on free atoms' orbitals, made orthogonal by Löwdin's method, and our own script averages over energy, so counts and shares are approximate.", "A shell's centre is the mean energy of the middle 80% of its filled states, over all its element's atoms, and its marks are the means around their 10% and 90% points. Its count includes its share of the bonds, so a formally empty shell has one too.", "Energies are from the valence-band top, and states are counted down to −17 eV. A shell may have gaps between its marks, so its centre is a mean and needn't be a level. Weight in a distant band can pull a mark far out, and the centre too.", "The shares of the highest filled and the lowest empty state are means over any states that are degenerate with them. Those within 0.3 eV can differ, since a flatter band nearby can outweigh that state.", "The rest of the states lies in shells that aren't named, such as most elements' outer s, or in no orbital, as between the atoms. Most metals' empty p shells aren't projected on, so their neighbours' counts and shares take in part of that weight.", "These states are calculated without spin–orbit coupling, which would split Br 4p, Pb 6p and Tl 6p.", "The remaining notes are on the crystal's structure and ground state.", "Without spin–orbit coupling, the gap in r²SCAN+rVV10 of a halide of Tl or Pb is typically about 10% too narrow.", "With spin–orbit coupling a gap in r²SCAN+rVV10 is usually too narrow, so it needn't be nearer the real one than the gap without."], "structure": {"cell": {"a": 7.294, "b": 7.998, "c": 13.013, "beta": 123.42}, "sites": [["Tl", "4e", 0.2144, 0.0908, 0.7514], ["Pb", "2a", 0, 0, 0], ["Mg", "2d", 0.5, 0, 0.5], ["Br", "4e", 0.146, 0.1716, 0.4537], ["Br", "4e", 0.2877, 0.7063, 0.4505], ["Br", "4e", 0.3722, 0.02, 0.2649]], "relaxed_in": "r²SCAN+rVV10", "starting_structure": "a calculated one from the Alexandria database"}, "values": {"filled_shells": {"Tl 6s": {"electrons_per_atom": 2.0, "centre_eV": -3.26, "lower_mark_eV": -4.5, "upper_mark_eV": -0.3}, "Tl 6p": {"electrons_per_atom": 0.8, "centre_eV": null, "lower_mark_eV": null, "upper_mark_eV": -1.1}, "Pb 6s": {"electrons_per_atom": 2.0, "centre_eV": -6.46, "lower_mark_eV": -7.8, "upper_mark_eV": -0.7}, "Pb 6p": {"electrons_per_atom": 1.3, "centre_eV": null, "lower_mark_eV": null, "upper_mark_eV": -1.5}, "Br 4p": {"electrons_per_atom": 5.5, "centre_eV": -1.67, "lower_mark_eV": -3.4, "upper_mark_eV": -0.5}}, "shares_within_0.3_eV_of_the_valence_band_top_percent": {"Br 4p": 75, "Tl 6s": 18, "Pb 6s": 5, "Tl 6p": 1, "the rest": 1}, "shares_within_0.3_eV_of_the_conduction_band_bottom_percent": {"Pb 6p": 50, "Tl 6p": 14, "Br 4p": 11, "Tl 6s": 1, "the rest": 24}, "shares_of_the_highest_filled_state_percent": {"Br 4p": 74, "Tl 6s": 19, "Pb 6s": 5, "Tl 6p": 1, "the rest": 1}, "shares_of_the_lowest_empty_state_percent": {"Pb 6p": 52, "Tl 6p": 10, "Br 4p": 8, "the rest": 30}}, "ground_state": {"method": "r²SCAN+rVV10", "program": "our DFT code", "energy_above_hull_meV_per_atom": 36, "magnetic_order": "none"}, "notes_on_the_results": {"notes": ["Part of Tl 6p lies far down, among the s bands, which pull its lower mark down to −14.1 eV, and can pull its centre too, which comes out at −4.18 eV, so neither is given as a value.", "Part of Pb 6p lies far down, among the s bands, which pull its lower mark down to −13.9 eV, and can pull its centre too, which comes out at −4.08 eV, so neither is given as a value."]}, "run_times": {"this_property": ["Our DFT code, r²SCAN+rVV10 single point with density of states (20 atoms, 48 k-points, 280-point k-mesh for the density of states): 56 s on 16 vCPUs (Intel Xeon)."]}}